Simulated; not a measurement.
{"formula": "BaCaO2", "space_group": "Pnma", "property": "point defect", "of": {"defect": "Ba vacancy"}, "method": {"name": "r²SCAN supercell at one k-point, searched from several starting structures in PBEsol, corrected for its size, and set against HSE06's band edges", "program": "VASP 6.6.1, with our DFT code for the band edges and the permittivity, and pydefect 0.10.1 for the correction", "known_error": "This sort of defect wasn't checked systematically, but donors' levels deeper than 0.1 eV were 0.4 eV from measured ones on average, and anion vacancies' 0.6 eV, and localised holes were up to 0.8 eV too deep; formation energies were 0.5 eV off for Schottky and Frenkel pairs, nearly all in halides, and a like calculation of neutral oxygen vacancies was 0.8 eV off."}, "notes": ["Charges from +2 to −2 were calculated, in a supercell of 64 atoms whose images lie 9.7 Å apart. There, at one mean-value k-point, away from Γ, VASP relaxed 32 defect structures with PBEsol, and then, with r²SCAN, the best at each charge that the defect held. A relaxation stops, often at its first step in the second functional, once it is predicted to gain under 4 meV more in the first or 8 meV in the second, and that gain is counted. One that runs out of steps may have up to 50 meV left. The size correction (after Kumagai and Oba) uses a static permittivity of 15.0 to 18.8 by axis.", "At a charge of 0 or above, the vacancy's holes can bond the anions around it in many ways. So further starting structures brought those anions together, or moved one towards the empty site. The most promising new structures, if any, were also relaxed in r²SCAN, and count where it finds them clearly lower. A still lower one isn't ruled out.", "The remaining notes are on the crystal's structure and ground state.", "The gap in r²SCAN is typically 20 to 30% too narrow, by our tests."], "caution": "Some of these results are doubtful; see the notes after them.", "values": {"host_band_gap_eV": 4.27, "stable_charges": [2, -1, -2], "further_charges_may_be_stable": true, "transition_levels": [{"charges": "+2/-1", "above_valence_band_eV": 0.13, "below_conduction_band_eV": 4.14}, {"charges": "-1/-2", "above_valence_band_eV": 1.03, "below_conduction_band_eV": 3.24, "kind": "hole localised at the defect"}], "formation_energy_with_fermi_level_at_valence_band_top_eV": {"+2": 3.27, "0": 3.56, "-1": 3.66, "-2": 4.69}, "formation_energy_with_fermi_level_in_mid_gap_eV": 0.42, "growth_for_these_energies": {"favours_the_defect": "most", "chemical_potentials_from_elements_at_0_K_eV": {"Ba": -4.42}, "in_equilibrium_with": ["the phases into which the crystal would decompose, in its place", "O₂ gas at 1000 K and 1 bar", "solid BaO from the Materials Project"]}, "opposite_growth": {"chemical_potentials_from_elements_at_0_K_eV": {"Ba": -0.06}, "in_equilibrium_with": ["the phases into which the crystal would decompose, in its place", "solid BaO from the Materials Project", "solid Ba₂O from our own calculations"], "adds_to_formation_energy_eV": 4.36}, "unpaired_electrons": {"+2": 0, "-1": 1, "-2": 0}, "capture_of_a_carrier": {"charge_before": -1, "captures": "electron", "zero_phonon_line_eV": 3.24, "relaxation_energy_eV": 0.86, "mean_phonon_energy_meV": 43, "huang_rhys_factor": 20.2, "classical_barrier_to_nonradiative_capture_eV": 1.63, "emission_peak_if_radiative_eV": 2.38, "emission_width_at_300_K_eV": 0.55}}, "structure": {"cell": {"a": 6.256, "b": 3.713, "c": 12.127}, "sites": [["Ba", "4c", 0.0896, 0.25, 0.1421], ["Ca", "4c", 0.413, 0.25, 0.8926], ["O", "4c", 0.1561, 0.25, 0.752], ["O", "4c", 0.2158, 0.25, 0.4817]], "relaxed_in": "r²SCAN", "starting_structure": "a calculated one from the Materials Project"}, "ground_state": {"method": "r²SCAN", "program": "our DFT code", "energy_above_hull_meV_per_atom": 59, "magnetic_order": "none"}, "notes_on_the_results": {"notes": ["Aligned by the mean electrostatic potential, HSE06's valence-band top lies 0.72 eV below r²SCAN's, and its conduction-band bottom 0.33 eV above r²SCAN's, whose gap is 3.22 eV with the supercell's settings. Unless it is said below, a deep level stays put while those edges move, so its depth changes by that edge's shift.", "The level (+2/−1) is where those two charges cross, but the charge +1 may be stable between them, since its electron might trap itself in so polar a crystal, and no distortion that would trap it was calculated. Whatever that state's energy, the charges +2 and 0 cross 0.15 eV above the valence-band top and 4.12 eV below the conduction-band bottom. At the level (−1/−2) the hole is localised on a pair of O that were 3.06 Å apart. Its energy is taken from the orbital that it empties, in the distorted cell with that orbital filled, since r²SCAN would spread it out, and moves with the valence-band top from r²SCAN to HSE06.", "At a charge of −2, its 7 nearest O (at first 2.73 to 2.95 Å away) move about 0.2 Å outwards. At a charge of +2, one O atom nearby moves 1.6 Å, and then has 1 O at 1.52 Å, while one other O atom moves 1.5 Å, and 4 atoms have between them formed 2 O–O bonds of 1.52 Å. At a charge of −1 the defect has the localised hole. It is shared by two O, which close from 3.06 to 2.84 Å and hold 57% and 24% of its orbital.", "At a charge of 0 it or the atoms near it can rearrange, but the best such structure that was found misses being stable by 0.03 eV where it comes nearest: one O atom nearby moves 1.5 Å, and then has 1 O at 1.53 Å.", "These energies put the crystal 59 meV per atom above its competing phases of other formulas, so it is taken as level with them, which narrows the chemical potentials' range or fixes them.", "At a charge of −1 the defect can capture an electron from the conduction-band bottom, which frees 3.24 eV. The atoms then move, by 2.5 amu^½ Å in mass-weighted distance, and give 0.86 eV to phonons, so the emission peaks at 2.38 eV. Of that relaxation, 0.35 eV is the correction for the cell's size, mostly for the ions' polarisation beyond it. The motion and its forces are only those within the cell. By the forces that set off that motion, the phonons' mean energy is 43 meV, and so the Huang–Rhys factor is 20. That makes the band 0.45 eV wide at half its height in the cold, and 0.55 eV at 300 K. The two states' parabolas cross 1.6 eV up, which is the classical barrier to capture without light. Any error in HSE06's gap passes into these energies. Stiff modes rule the phonons' mean energy, so the Huang–Rhys factor is a lower bound. In our tests in GaN, this method's emission peaks were 0.15 to 0.9 eV too low.", "These further numbers aren't settled. With a calculated band mass of 0.69 free-electron masses, a hydrogen-like model would bind the electron at a charge of +1 by roughly 0.13 eV.", "By this method a hole also traps itself in the perfect crystal, by 0.44 eV, so no more than the rest of its depth binds it to the defect.", "O₂ is taken as no richer than at 1000 K and 1 bar, and all else is at 0 K. With the Fermi level less than 1.92 eV below the conduction-band bottom its energy is below zero, so it would form until it had pushed the Fermi level back. No growth is in equilibrium with so unstable a crystal. Its own atoms' chemical potentials are on average 0.06 eV higher than those that are used, and one element's may be many times that, which would shift the formation energies, but not the levels.", "Only the nearest neighbours are listed, so longer bonds may be left out. HSE06 often makes so wide a gap too narrow, by a few tenths of an eV or, in the widest, by over 2 eV, so levels may lie further from one edge or both than is given, and one just inside the true gap may be missed. The edges' error also passes into the formation energies of charged states, and of those with a shallow or localised carrier."]}, "run_times": {"this_property": ["Our DFT code, r²SCAN single point (16 atoms, 30 k-points): 11 s on 4 vCPUs (AMD EPYC).", "Our DFT code, HSE06 single point with band energies (16 atoms, 30 k-points, bands at 1 k-point): 40 s on 16 vCPUs (AMD EPYC).", "Our DFT code, r²SCAN single point with band energies (16 atoms, 64 k-points, bands at 4 k-points): 14 s on 4 vCPUs (AMD EPYC).", "Our DFT code, r²SCAN DFPT Γ-point phonons, permittivity and Born charges with their ground state (16 atoms, 30 k-points, further k-points of its own for the field's response): 34 s on 16 vCPUs (AMD EPYC).", "pydefect, finite-size charge corrections, 33 runs: 2 to 4 s each on 4 vCPUs, summing to 81 s.", "Its runs, timed or not, include those on the perfect crystal, and any on an element, but not those behind its hull of competing phases."]}}